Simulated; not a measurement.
{"material": "amorphous SiO₂/largely crystalline HfO₂ with an oxide layer of 75% Rb and 25% Mg", "family": "dipole layers between amorphous silica and largely crystalline hafnia", "design": {"dopant": "Rb", "codopant": "Mg", "share": 25}, "added_cations_1e14_per_cm2": {"Mg": 1.81, "Rb": 5.44}, "method": "Learned potentials made this structure. NEP89 quenched the two films, and PET-MAD relaxed them, and then, with every mass set to 25 u, melted the middle of the stack at 5000 K, held it at 3200 K for 4.5 ps, cooled it to 1400 K in 9 ps and then to 100 K, and relaxed it. r²SCAN at 500 eV (PAW, Γ point, dipole correction) then relaxed it for up to 12 steps, towards 0.12 eV/Å. Atoms tagged 0 stayed where the potentials put them, and those tagged 2 moved as one body. The undoped stacks' and crystalline oxides' values were calculated beforehand in the DFT code, with the same PAW files. A threshold shift is the vacuum step of a blank, which is the same stack with a layer of HfO₂, less this stack's.", "check_against_measurements": "This method missed its check: for six elements, differences between mean shifts were 0.32 V off, where 0.25 was allowed and predicting no change gives 0.44. That supports a large change's direction, and not its size. The other quantities are unchecked. No measured shift was compared for Rb.", "limits": "There is no silicon channel, gate metal or fixed charge, and the layer was put at the interface by hand. The potentials have no explicit long-range electrostatics. PET-MAD's energies favour large dipoles more than r²SCAN's do, so it probably exaggerates differences between layers. The slab's free faces can set its gap. The melt's height is fixed by an assumed volume for each oxide, which the added thickness mostly repeats.", "note": "This is one small glass. Its step scatters from glass to glass by 0.6 to 1.2 V, depending on the layer, so only the mean of many is a prediction. A state's shares are as the DFT code divides it among the atoms, and another division would give other shares.", "zero_of_the_shifts": "The blank only adds HfO₂ to HfO₂, which should shift nothing, yet its vacuum step lies 0.26 ± 0.05 V from that of the stack with no layer, for an unknown cause. So the zero of these shifts is unsure by about that much, and those from the blank were mostly more negative than the measured ones.", "threshold_shift_of_all_cells_V": {"mean": -1.719, "standard_error": 0.12, "cells": 122, "mean_from_the_stack_with_no_layer": -1.463}, "r2SCAN": {"vacuum_step_hafnia_less_silica_eV": 0.08, "slab_gap_eV": 3.4, "highest_filled_state_shares": {"O": 0.96, "Si": 0.0, "Hf": 0.04, "Rb": 0.0, "Mg": 0.0}, "lowest_empty_state_shares": {"O": 0.58, "Si": 0.37, "Hf": 0.0, "Rb": 0.03, "Mg": 0.03}, "threshold_shift_V": -1.725, "largest_force_left_eV_per_angstrom": 0.097, "dopants": {"Mg": {"effective_coordination_number": 3.74, "oxygen_bond_angstrom": 2.042, "share_of_its_oxygens_on_Si": 0.71, "share_of_its_oxygens_on_Hf": 0.29}, "Rb": {"effective_coordination_number": 6.33, "oxygen_bond_angstrom": 2.899, "share_of_its_oxygens_on_Si": 0.58, "share_of_its_oxygens_on_Hf": 0.61}}, "Si_O_Si_bridges": 42, "oxygens_on_one_Si": 12, "O_O_bonds": 0}, "structure_from_the_learned_potentials": {"cell_angstrom": [10.5, 10.5, 29.0], "elements": "O O O O O O Si Si Si O O O Si O Si Si Si Si O O O O O Si O O O Si O O Si O O O Si O O O Si O O Si O O O O O Si Si O Si O O O O O Si O O Si O Si O Si Si Si O O Si O O O O Hf Hf O Hf Hf O O Hf O O O Hf O O O O O O O Hf O Hf O O O O O Hf Hf O O O Hf Hf Hf O Hf O Hf O O O Hf O Hf O O O O O Hf O O O O O Hf O O Hf O Hf O O O Hf O O Hf Hf O Rb O Rb Mg Mg Rb O Rb Rb Rb O O O", "tags": "1100110000001101000110000111010110110110110000010000101110000101010101111222211212222121212221212122212221121111211212122121111222121111111122121111111111111", "positions_angstrom": [[9.742, 6.633, 14.095], [4.105, 8.476, 10.225], [2.245, 6.961, 5.948], [9.739, 0.756, 5.161], [0.555, 2.2, 11.516], [7.385, 9.74, 9.967], [4.377, 3.445, 6.729], [8.325, 4.834, 6.509], [2.793, 5.748, 6.876], [3.972, 4.904, 6.097], [1.731, 2.239, 8.799], [9.006, 8.667, 5.489], [6.792, 1.448, 13.478], [0.914, 5.488, 12.315], [6.05, 4.673, 8.737], [8.112, 0.061, 11.212], [5.438, 9.182, 6.565], [8.047, 7.608, 6.286], [8.058, 1.578, 6.932], [2.942, 6.684, 16.936], [6.476, 4.348, 15.418], [2.16, 9.079, 7.698], [0.265, 2.458, 6.737], [9.608, 6.411, 8.52], [4.755, 3.789, 8.289], [6.583, 3.639, 9.952], [0.776, 9.382, 9.871], [0.571, 9.393, 11.496], [3.973, 8.956, 5.89], [1.939, 6.766, 14.4], [6.451, 1.424, 6.809], [6.163, 2.473, 12.307], [1.794, 4.149, 10.318], [10.213, 9.863, 7.368], [0.602, 6.738, 13.34], [2.571, 6.495, 10.563], [1.187, 9.284, 5.29], [5.395, 6.002, 9.541], [5.427, 5.457, 15.893], [9.506, 5.06, 7.622], [10.17, 5.874, 10.023], [1.22, 5.581, 10.707], [5.422, 9.258, 8.208], [1.712, 4.614, 7.348], [3.032, 2.526, 6.615], [6.487, 8.022, 6.159], [5.645, 2.652, 6.097], [3.905, 6.977, 9.653], [9.346, 2.083, 6.071], [3.34, 6.514, 8.188], [2.411, 8.58, 6.162], [6.914, 4.845, 7.356], [5.828, 1.126, 14.716], [8.411, 7.38, 7.895], [1.778, 10.213, 12.169], [7.294, 0.102, 12.646], [1.726, 2.506, 10.445], [0.404, 7.352, 8.291], [8.251, 6.157, 5.572], [1.647, 2.975, 7.37], [6.047, 0.08, 6.006], [2.509, 5.833, 15.63], [5.942, 1.275, 8.342], [6.423, 2.187, 10.712], [10.173, 9.781, 5.747], [6.032, 10.356, 9.245], [8.738, 3.546, 5.588], [5.448, 0.756, 10.538], [0.667, 8.96, 8.312], [3.084, 1.812, 10.933], [0.593, 7.98, 12.268], [5.274, 5.696, 17.518], [1.612, 4.514, 15.844], [1.996, 4.407, 22.307], [8.993, 4.4, 22.313], [0.244, 0.265, 22.015], [0.249, 6.99, 23.408], [7.36, 10.25, 18.908], [1.899, 9.586, 20.136], [7.247, 5.516, 22.028], [6.93, 2.446, 16.055], [7.247, 0.266, 22.022], [5.498, 5.846, 23.839], [0.228, 2.987, 21.824], [3.745, 1.737, 23.408], [0.284, 9.409, 17.615], [1.994, 0.597, 23.825], [0.169, 0.554, 14.967], [5.492, 3.035, 23.792], [9.696, 6.95, 19.031], [2.004, 8.29, 23.771], [3.763, 8.239, 21.82], [0.24, 1.738, 23.407], [5.646, 9.96, 20.051], [3.754, 6.992, 23.407], [5.604, 7.02, 15.444], [8.999, 8.287, 23.785], [4.362, 7.563, 19.149], [2.0, 5.85, 23.831], [1.987, 3.037, 23.774], [5.499, 9.652, 22.304], [0.232, 8.598, 19.428], [8.995, 0.592, 23.833], [3.748, 0.266, 22.013], [5.504, 8.288, 23.783], [4.907, 2.703, 18.999], [2.957, 2.958, 16.026], [5.498, 4.401, 22.316], [5.047, 2.498, 16.964], [3.459, 5.704, 19.036], [2.026, 4.37, 20.202], [3.761, 9.698, 19.441], [5.49, 0.592, 23.831], [1.63, 1.834, 17.112], [8.906, 4.468, 20.213], [7.243, 1.738, 23.415], [6.85, 1.838, 19.18], [8.994, 9.651, 22.306], [0.19, 4.001, 18.44], [9.002, 5.845, 23.837], [3.753, 2.988, 21.827], [3.414, 1.393, 19.345], [3.751, 5.514, 22.023], [10.352, 0.658, 16.857], [7.973, 2.237, 14.279], [5.029, 4.471, 19.931], [8.175, 3.431, 17.316], [8.986, 3.035, 23.791], [7.241, 2.985, 21.83], [1.997, 9.656, 22.3], [8.943, 9.595, 19.951], [0.245, 5.513, 22.022], [0.229, 5.448, 19.788], [3.171, 3.788, 18.111], [8.741, 2.854, 19.048], [10.29, 1.565, 18.962], [3.953, 9.563, 17.489], [8.258, 0.711, 17.181], [1.61, 2.601, 19.028], [6.746, 8.755, 17.737], [0.243, 8.238, 21.822], [7.251, 6.992, 23.414], [5.019, 7.884, 17.254], [7.253, 8.236, 21.825], [2.797, 9.667, 14.942], [3.945, 4.946, 15.26], [3.839, 4.108, 12.446], [3.386, 10.375, 10.892], [1.151, 1.359, 13.248], [9.402, 5.635, 16.442], [7.965, 1.602, 10.66], [8.221, 8.89, 14.789], [8.969, 4.053, 12.309], [7.089, 6.565, 19.619], [1.722, 6.812, 19.46], [9.551, 10.004, 11.629], [2.64, 2.112, 14.361]]}, "structure_after_r2SCAN": {"cell_angstrom": [10.5, 10.5, 29.0], "elements": "O O O O O O Si Si Si O O O Si O Si Si Si Si O O O O O Si O O O Si O O Si O O O Si O O O Si O O Si O O O O O Si Si O Si O O O O O Si O O Si O Si O Si Si Si O O Si O O O O Hf Hf O Hf Hf O O Hf O O O Hf O O O O O O O Hf O Hf O O O O O Hf Hf O O O Hf Hf Hf O Hf O Hf O O O Hf O Hf O O O O O Hf O O O O O Hf O O Hf O Hf O O O Hf O O Hf Hf O Rb O Rb Mg Mg Rb O Rb Rb Rb O O O", "tags": "1100110000001101000110000111010110110110110000010000101110000101010101111222211212222121212221212122212221121111211212122121111222121111111122121111111111111", "positions_angstrom": [[9.36, 6.711, 13.728], [4.073, 8.447, 10.234], [2.245, 6.961, 5.948], [9.739, 0.756, 5.161], [0.376, 2.154, 11.354], [7.312, 9.71, 9.977], [4.377, 3.445, 6.729], [8.325, 4.834, 6.509], [2.793, 5.748, 6.876], [3.972, 4.904, 6.097], [1.731, 2.239, 8.799], [9.006, 8.667, 5.489], [6.616, 1.485, 13.391], [0.784, 5.464, 12.285], [6.05, 4.673, 8.737], [8.035, 0.073, 11.191], [5.438, 9.182, 6.565], [8.047, 7.608, 6.286], [8.058, 1.578, 6.932], [2.472, 6.76, 16.763], [5.991, 4.42, 15.157], [2.16, 9.079, 7.698], [0.265, 2.458, 6.737], [9.608, 6.411, 8.52], [4.755, 3.789, 8.289], [6.605, 3.64, 9.903], [0.737, 9.472, 9.823], [0.474, 9.417, 11.425], [3.973, 8.956, 5.89], [1.519, 6.934, 14.292], [6.451, 1.424, 6.809], [6.059, 2.502, 12.188], [1.743, 4.121, 10.338], [10.213, 9.863, 7.368], [0.306, 6.776, 13.151], [2.545, 6.442, 10.557], [1.187, 9.284, 5.29], [5.379, 5.991, 9.547], [4.98, 5.553, 15.648], [9.506, 5.06, 7.622], [10.133, 5.859, 10.0], [1.172, 5.554, 10.702], [5.422, 9.258, 8.208], [1.712, 4.614, 7.348], [3.032, 2.526, 6.615], [6.487, 8.022, 6.159], [5.645, 2.652, 6.097], [3.881, 6.948, 9.667], [9.346, 2.083, 6.071], [3.34, 6.514, 8.188], [2.411, 8.58, 6.162], [6.914, 4.845, 7.356], [5.55, 1.116, 14.52], [8.411, 7.38, 7.895], [1.657, 10.198, 12.161], [7.201, 0.148, 12.603], [1.646, 2.481, 10.427], [0.404, 7.352, 8.291], [8.251, 6.157, 5.572], [1.647, 2.975, 7.37], [6.047, 0.08, 6.006], [2.06, 5.916, 15.451], [5.942, 1.275, 8.342], [6.36, 2.181, 10.624], [10.173, 9.781, 5.747], [5.985, 10.348, 9.248], [8.738, 3.546, 5.588], [5.352, 0.748, 10.496], [0.667, 8.96, 8.312], [2.978, 1.788, 10.979], [0.464, 7.932, 12.01], [4.832, 5.808, 17.26], [1.133, 4.618, 15.596], [1.413, 4.572, 21.943], [8.41, 4.566, 21.949], [-0.339, 0.431, 21.652], [-0.334, 7.156, 23.045], [6.812, 10.389, 18.589], [1.321, 9.767, 19.783], [6.664, 5.681, 21.664], [6.442, 2.505, 15.914], [6.664, 0.432, 21.658], [4.915, 6.012, 23.476], [-0.355, 3.152, 21.46], [3.162, 1.903, 23.044], [-0.226, 9.576, 17.274], [1.411, 0.763, 23.462], [-0.239, 0.673, 14.688], [4.91, 3.2, 23.429], [9.198, 7.096, 18.573], [1.421, 8.456, 23.408], [3.18, 8.405, 21.456], [-0.343, 1.904, 23.044], [5.092, 10.135, 19.713], [3.171, 7.158, 23.044], [5.144, 7.114, 15.174], [8.417, 8.453, 23.422], [3.892, 7.68, 18.881], [1.417, 6.016, 23.468], [1.404, 3.202, 23.41], [4.916, 9.817, 21.94], [-0.316, 8.751, 19.085], [8.413, 0.758, 23.469], [3.166, 0.432, 21.65], [4.921, 8.454, 23.419], [4.356, 2.828, 18.746], [2.509, 3.063, 15.811], [4.916, 4.567, 21.952], [4.507, 2.594, 16.692], [2.942, 5.844, 18.807], [1.462, 4.527, 19.864], [3.213, 9.764, 19.156], [4.908, 0.757, 23.467], [1.114, 1.973, 16.839], [8.354, 4.67, 19.864], [6.66, 1.904, 23.051], [6.312, 1.99, 18.789], [8.412, 9.817, 21.942], [-0.349, 4.11, 18.146], [8.419, 6.01, 23.473], [3.17, 3.153, 21.463], [2.868, 1.508, 19.031], [3.168, 5.68, 21.659], [9.832, 0.827, 16.546], [7.685, 2.353, 14.243], [4.522, 4.609, 19.661], [7.712, 3.562, 17.058], [8.404, 3.201, 23.427], [6.658, 3.15, 21.466], [1.414, 9.821, 21.936], [8.393, 9.734, 19.612], [-0.338, 5.678, 21.658], [-0.318, 5.616, 19.427], [2.689, 3.923, 17.866], [8.242, 3.002, 18.789], [9.769, 1.684, 18.667], [3.442, 9.638, 17.217], [7.728, 0.83, 16.875], [1.079, 2.711, 18.754], [6.253, 8.887, 17.422], [-0.34, 8.403, 21.459], [6.668, 7.157, 23.051], [4.539, 7.982, 16.981], [6.67, 8.402, 21.461], [2.142, 9.65, 14.894], [3.477, 5.059, 15.054], [3.801, 4.107, 12.396], [3.324, 10.368, 10.96], [0.881, 1.383, 13.102], [8.934, 5.644, 16.058], [7.89, 1.585, 10.581], [7.677, 8.789, 14.704], [8.793, 4.097, 12.226], [6.605, 6.718, 19.273], [1.198, 6.985, 19.198], [9.468, 10.02, 11.592], [2.316, 2.196, 14.154]]}, "run_times": ["melt and quench of 2 cells with the learned potential PET-MAD, 64 runs (157 atoms): 2,213 to 6,063 s each on 4 vCPUs (AMD EPYC, Intel Xeon).", "r²SCAN relaxation, 122 runs (157 atoms): 121 to 1,077 s each on 16 vCPUs (AMD EPYC, Intel Xeon).", "HSE06 single point, 4 runs (157 atoms): 434 to 821 s each on 16 vCPUs (AMD EPYC, Intel Xeon)."]}